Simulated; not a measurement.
{"formula": "YHfRh2", "space_group": "P4/mmm", "property": "Bader charges", "method": {"name": "r²SCAN, with Bader's analysis of the density", "program": "our DFT code", "known_error": "In our tests on over 100 crystals, our DFT code's and VASP's mean charges of an element differed by 0.01 e in the median, and by about 0.3 e at most, in perchlorates, where our DFT code's match a calculation with all the electrons."}, "notes": ["A Bader charge is not an oxidation state: in a salt it's usually smaller, and in an alloy it also counts how the atoms share the space.", "Our own script averages the atoms' charges, and gives any maximum of the density on a bond between two like atoms of a non-metal or metalloid to those atoms.", "Electrons between the atoms, as in an electride, count as an atom's unless the density has a maximum there.", "The values leave out spin–orbit coupling."], "caution": "The crystal's structure or ground state is in some doubt; see the notes after the results.", "values": {"mean_charges_e": {"Y": 1.62, "Hf": 1.57, "Rh": -1.6}, "mean_basin_volumes_Å3": {"Y": 13.5, "Hf": 14.4, "Rh": 22.9}}, "structure": {"cell": {"a": 4.779, "c": 3.232}, "sites": [["Y", "1a", 0, 0, 0], ["Hf", "1c", 0.5, 0.5, 0], ["Rh", "2e", 0, 0.5, 0.5]], "relaxed_in": "r²SCAN", "starting_structure": "a calculated one from the Alexandria database"}, "ground_state": {"method": "r²SCAN", "program": "our DFT code", "energy_above_hull_meV_per_atom": 72, "magnetic_order": "none"}, "notes_on_the_results": {"notes": ["The remaining notes are on the crystal's structure and ground state.", "Another structure of this formula, one from Alexandria in space group P4/mmm too but with its atoms arranged differently, lies 66 meV per atom below the crystal."]}, "run_times": {"this_property": ["Our DFT code, r²SCAN single point with Bader charges (4 atoms, 2,744 k-points): 20 s on 4 vCPUs (Intel Xeon)."]}}